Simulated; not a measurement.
{"material": "amorphous Zr₀.₈Ga₀.₂O₁.₉ on 4H-SiC", "family": "amorphous insulators on GaN and silicon carbide", "design": {"channel": "4H-SiC", "host": "Zr", "guest": "Ga", "share": 0.2, "nitrogen": 0}, "what": "one cell of amorphous Zr₀.₈Ga₀.₂O₁.₉", "formula": "Ga8Zr32O76", "method": "Quenched from the melt with the learned potential PET-MAD, which also gave the vibrations, and relaxed with its cell in r²SCAN (our DFT code). The gap with vibrations is from one snapshot, so its difference from the gap at rest is noisy. A gap is at Γ. It passes over one filled level for every 20 anions, and up to as many empty ones that are spread over fewer than ten atoms. The optical permittivity is from r²SCAN in VASP.", "check_against_measurements": {"summary": "Barriers for holes were compared with 18 photoemission values from three groups, mostly of simple oxides on GaN. A change of insulator within one group's values was 0.63 eV off, against 1.03 eV for predicting no change, but among the metal oxides alone it was hardly better than predicting no change. Barriers for electrons failed the same check (1.6 eV off, no better than no change), and oxynitrides, the interface's own dipole and the other properties are unchecked.", "properties": {"barrier for holes": {"bar": "missed, with an error in a change of 0.63 eV, where 0.5 was allowed and predicting no change gives 1.03", "least_change_taken_as_resolved": "0.65 eV"}}, "failed": {"barrier for electrons": "an error in a change of 1.63 eV, against a bar of 0.50 and 1.60 for predicting no change"}}, "known_limit": "Against 12 measured cases on GaN and SiC, ten of this method's conduction edges were within about 0.8 eV, as often high as low. MgO's was about 3 eV too low, and that of an oxide of Al and Ti 1.5 eV too high. So a change in the barrier for electrons between insulators was no better than predicting none.", "caveats": ["By our own rule, a cell is partly crystallised if its cations' strongest Bragg peak is over half a perfect crystal's. Glassy ones have 0.15 to 0.4 of it, and some lie between.", "The hybrid's gaps of these glasses can miss those of real films by about 2 eV either way. Silica's is 9.9 eV against a measured 8.9 (Afanas'ev and Stesmans, 2000), and MgO's barriers on GaN are 2.3 eV for holes and 0.1 for electrons, against a measured 1.2 and 2.8 (Supardan and colleagues, 2019)."], "quench_ps": 14.1, "partly_crystallised": false, "density_g_cm3": 5.222, "optical_permittivity_zz": 4.257, "gap_ev": {"r2scan": 4.148, "hse06": 5.217, "dielectric_dependent_pbe0": 5.84, "dielectric_dependent_pbe0_with_vibrations": 5.387}, "cations": {"Ga": {"anions_around": 4.625, "median_bond_angstrom": 1.864}, "Zr": {"anions_around": 6.531, "median_bond_angstrom": 2.125}}, "largest_force_left_ev_angstrom": 0.227, "structure_from_learned_potential": {"lattice_angstrom": [[11.465, 0.0, 0.0], [0.0, 11.465, 0.0], [0.0, 0.0, 11.465]], "sites_fractional": [["O", 0.8338, 0.2537, 0.5019], ["Zr", 0.9969, 0.6025, 0.5324], ["O", 0.8955, 0.2479, 0.7706], ["Zr", 0.4445, 0.4998, 0.0015], ["Zr", 0.8022, 0.079, 0.4766], ["O", 0.938, 0.3388, 0.0423], ["O", 0.4804, 0.0995, 0.2588], ["Zr", 0.6913, 0.3191, 0.3743], ["Ga", 0.1235, 0.6622, 0.2742], ["O", 0.1961, 0.7774, 0.1887], ["O", 0.2183, 0.5425, 0.3146], ["O", 0.9904, 0.4895, 0.3845], ["O", 0.1078, 0.1207, 0.8779], ["O", 0.8992, 0.8815, 0.4987], ["Zr", 0.7458, 0.1683, 0.8354], ["O", 0.1016, 0.7207, 0.9679], ["O", 0.4627, 0.2437, 0.5477], ["Zr", 0.7843, 0.2384, 0.1021], ["O", 0.4357, 0.5799, 0.8411], ["O", 0.4977, 0.5412, 0.1735], ["O", 0.231, 0.1482, 0.2939], ["Zr", 0.7705, 0.7883, 0.3774], ["O", 0.3692, 0.3157, 0.1984], ["Zr", 0.9774, 0.9283, 0.6533], ["O", 0.3044, 0.0868, 0.4955], ["O", 0.3041, 0.3632, 0.4185], ["Zr", 0.33, 0.7206, 0.7894], ["Ga", 0.48, 0.1497, 0.6733], ["O", 0.5239, 0.803, 0.832], ["Zr", 0.3933, 0.207, 0.3828], ["O", 0.614, 0.8843, 0.1057], ["Ga", 0.2297, 0.6911, 0.057], ["Zr", 0.6553, 0.896, 0.7033], ["O", 0.0046, 0.6136, 0.1749], ["O", 0.3599, 0.4344, 0.6709], ["Zr", 0.6074, 0.6385, 0.8171], ["O", 0.8229, 0.6492, 0.4902], ["O", 0.1521, 0.9507, 0.3415], ["O", 0.3521, 0.7502, 0.9707], ["O", 0.999, 0.7217, 0.6665], ["Zr", 0.3293, 0.9492, 0.6117], ["O", 0.9948, 0.1016, 0.5982], ["Zr", 0.5025, 0.7287, 0.4915], ["O", 0.6516, 0.1305, 0.0177], ["Zr", 0.5336, 0.9272, 0.2882], ["O", 0.7998, 0.4941, 0.1134], ["Zr", 0.127, 0.0986, 0.4553], ["Zr", 0.9401, 0.4395, 0.2249], ["O", 0.5639, 0.5959, 0.6297], ["O", 0.6491, 0.8092, 0.5382], ["O", 0.5951, 0.7389, 0.3255], ["O", 0.9015, 0.8786, 0.0509], ["Zr", 0.3781, 0.4784, 0.2874], ["Zr", 0.2105, 0.264, 0.1452], ["O", 0.7284, 0.743, 0.7424], ["O", 0.7056, 0.9481, 0.3553], ["O", 0.7392, 0.3154, 0.9391], ["O", 0.4634, 0.3306, 0.9854], ["O", 0.6184, 0.5785, 0.9869], ["Zr", 0.7398, 0.5391, 0.6046], ["O", 0.905, 0.466, 0.6151], ["O", 0.0617, 0.0519, 0.1373], ["O", 0.4503, 0.0362, 0.9475], ["O", 0.9567, 0.0769, 0.3752], ["O", 0.198, 0.9402, 0.0008], ["O", 0.7335, 0.5121, 0.7827], ["O", 0.7015, 0.9771, 0.8609], ["O", 0.9875, 0.8879, 0.8212], ["O", 0.2829, 0.8988, 0.7848], ["Zr", 0.6682, 0.5846, 0.1937], ["Zr", 0.0421, 0.2987, 0.8894], ["Zr", 0.8222, 0.4762, 0.9385], ["O", 0.1387, 0.9354, 0.5709], ["O", 0.1111, 0.3415, 0.7314], ["O", 0.7798, 0.72, 0.2021], ["O", 0.6573, 0.1546, 0.4202], ["O", 0.3323, 0.1105, 0.7284], ["O", 0.0939, 0.2722, 0.4823], ["Ga", 0.144, 0.4121, 0.4071], ["Zr", 0.4724, 0.4275, 0.5453], ["Zr", 0.9664, 0.2912, 0.6106], ["Zr", 0.4985, 0.1973, 0.0909], ["O", 0.7859, 0.0104, 0.6479], ["O", 0.5051, 0.9867, 0.6445], ["O", 0.8688, 0.6595, 0.9533], ["O", 0.3974, 0.902, 0.1631], ["O", 0.301, 0.1241, 0.0738], ["O", 0.8773, 0.0994, 0.9608], ["O", 0.4338, 0.8835, 0.4243], ["O", 0.9828, 0.4852, 0.8637], ["O", 0.1924, 0.6086, 0.7756], ["O", 0.2922, 0.5431, 0.0794], ["O", 0.0808, 0.7152, 0.4187], ["Zr", 0.0116, 0.6645, 0.8384], ["Ga", 0.9089, 0.7223, 0.101], ["Ga", 0.0342, 0.8647, 0.4036], ["Zr", 0.2306, 0.9758, 0.1815], ["O", 0.1424, 0.5039, 0.5514], ["O", 0.6057, 0.1978, 0.7505], ["O", 0.4411, 0.5695, 0.4311], ["O", 0.5114, 0.3585, 0.3673], ["O", 0.375, 0.7679, 0.6211], ["O", 0.8024, 0.071, 0.1732], ["O", 0.8404, 0.2986, 0.2632], ["Zr", 0.4742, 0.8766, 0.9977], ["Ga", 0.2085, 0.4642, 0.6921], ["O", 0.097, 0.354, 0.2428], ["O", 0.1814, 0.3211, 0.9848], ["Ga", 0.938, 0.0099, 0.2311], ["Zr", 0.0258, 0.9848, 0.9639], ["Zr", 0.2803, 0.0599, 0.8889], ["Zr", 0.7499, 0.9716, 0.0305], ["O", 0.656, 0.4048, 0.5397], ["O", 0.6296, 0.2832, 0.1816], ["O", 0.9311, 0.8533, 0.278], ["O", 0.7223, 0.4973, 0.3257]]}, "structure_after_r2scan": {"lattice_angstrom": [[11.591, 0.157, 0.216], [0.157, 10.765, 0.104], [0.216, 0.104, 11.966]], "sites_fractional": [["O", 0.8195, 0.2488, 0.5029], ["Zr", 0.99, 0.5997, 0.5271], ["O", 0.8909, 0.2309, 0.7559], ["Zr", 0.4327, 0.5147, 0.0221], ["Zr", 0.8144, 0.0557, 0.4725], ["O", 0.9811, 0.3133, 0.0659], ["O", 0.4936, 0.1467, 0.2469], ["Zr", 0.7013, 0.3262, 0.3945], ["Ga", 0.1276, 0.655, 0.2681], ["O", 0.1948, 0.7794, 0.1844], ["O", 0.2295, 0.5298, 0.3046], ["O", 0.9965, 0.4734, 0.3782], ["O", 0.1066, 0.0934, 0.8849], ["O", 0.919, 0.8699, 0.5072], ["Zr", 0.749, 0.1773, 0.8402], ["O", 0.1172, 0.747, 0.9635], ["O", 0.4694, 0.2438, 0.569], ["Zr", 0.7938, 0.2602, 0.0922], ["O", 0.4244, 0.5858, 0.8589], ["O", 0.4886, 0.5691, 0.179], ["O", 0.2596, 0.1274, 0.3295], ["Zr", 0.7444, 0.738, 0.3495], ["O", 0.3788, 0.3668, 0.1653], ["Zr", 0.9644, 0.9176, 0.6609], ["O", 0.2976, 0.0855, 0.5373], ["O", 0.3111, 0.3505, 0.4223], ["Zr", 0.3393, 0.6471, 0.7215], ["Ga", 0.4702, 0.1377, 0.6864], ["O", 0.5592, 0.8353, 0.8778], ["Zr", 0.4038, 0.1752, 0.409], ["O", 0.6126, 0.9216, 0.1088], ["Ga", 0.2373, 0.705, 0.0513], ["Zr", 0.6425, 0.9295, 0.7362], ["O", 0.0119, 0.6033, 0.1717], ["O", 0.336, 0.4577, 0.6599], ["Zr", 0.586, 0.6544, 0.8271], ["O", 0.8311, 0.6431, 0.4713], ["O", 0.1536, 0.9335, 0.3581], ["O", 0.3909, 0.7243, 0.0271], ["O", 0.9817, 0.7074, 0.673], ["Zr", 0.3038, 0.9366, 0.6627], ["O", 0.9772, 0.0918, 0.5797], ["Zr", 0.4837, 0.7734, 0.4551], ["O", 0.6624, 0.1516, 0.012], ["Zr", 0.5867, 0.9858, 0.2865], ["O", 0.8203, 0.4715, 0.0976], ["Zr", 0.1392, 0.0758, 0.4725], ["Zr", 0.957, 0.4232, 0.2221], ["O", 0.5222, 0.5932, 0.6648], ["O", 0.6351, 0.7236, 0.5012], ["O", 0.5736, 0.7848, 0.3043], ["O", 0.91, 0.8864, 0.0562], ["Zr", 0.3976, 0.4764, 0.3043], ["Zr", 0.215, 0.3439, 0.103], ["O", 0.6883, 0.7543, 0.7068], ["O", 0.734, 0.9234, 0.3719], ["O", 0.7717, 0.3342, 0.9289], ["O", 0.4392, 0.3394, 0.9643], ["O", 0.6216, 0.5733, 0.9823], ["Zr", 0.7201, 0.5852, 0.6055], ["O", 0.8825, 0.4692, 0.6094], ["O", 0.0696, 0.0189, 0.136], ["O", 0.448, 0.0746, 0.9756], ["O", 0.9534, 0.0518, 0.3595], ["O", 0.2501, 0.9529, 0.0071], ["O", 0.7263, 0.5401, 0.7783], ["O", 0.7509, 0.9844, 0.8598], ["O", 0.9974, 0.8718, 0.8252], ["O", 0.2928, 0.8128, 0.7869], ["Zr", 0.6636, 0.5382, 0.1662], ["Zr", 0.0132, 0.2682, 0.8927], ["Zr", 0.8122, 0.5124, 0.9228], ["O", 0.1366, 0.9342, 0.611], ["O", 0.0929, 0.3043, 0.7272], ["O", 0.7597, 0.6995, 0.1761], ["O", 0.6651, 0.1414, 0.3898], ["O", 0.3363, 0.0992, 0.7674], ["O", 0.0873, 0.2562, 0.4755], ["Ga", 0.1509, 0.3943, 0.3999], ["Zr", 0.4719, 0.4362, 0.5495], ["Zr", 0.9599, 0.2931, 0.6012], ["Zr", 0.4964, 0.22, 0.0848], ["O", 0.7802, 0.991, 0.6368], ["O", 0.4932, 0.9647, 0.6528], ["O", 0.8864, 0.6765, 0.9576], ["O", 0.3978, 0.9314, 0.1883], ["O", 0.2846, 0.168, 0.1027], ["O", 0.883, 0.1323, 0.9644], ["O", 0.4736, 0.9702, 0.4153], ["O", 0.9741, 0.4764, 0.8633], ["O", 0.1759, 0.5825, 0.7679], ["O", 0.2538, 0.5294, 0.051], ["O", 0.0798, 0.7024, 0.4083], ["Zr", 0.0274, 0.6706, 0.8364], ["Ga", 0.9065, 0.7208, 0.1132], ["Ga", 0.0142, 0.8586, 0.3836], ["Zr", 0.2353, 0.996, 0.2059], ["O", 0.1206, 0.4748, 0.5522], ["O", 0.6059, 0.1455, 0.7578], ["O", 0.4373, 0.5867, 0.4372], ["O", 0.5173, 0.3524, 0.3824], ["O", 0.3536, 0.7742, 0.5808], ["O", 0.7957, 0.0759, 0.1704], ["O", 0.8263, 0.3076, 0.2633], ["Zr", 0.4558, 0.8945, 0.0313], ["Ga", 0.1825, 0.432, 0.6885], ["O", 0.1155, 0.3365, 0.241], ["O", 0.185, 0.2992, 0.9407], ["Ga", 0.9313, 0.9985, 0.2148], ["Zr", 0.0691, 0.9379, 0.9725], ["Zr", 0.278, 0.128, 0.9289], ["Zr", 0.7551, 0.9784, 0.0276], ["O", 0.6495, 0.4322, 0.543], ["O", 0.6274, 0.3462, 0.1346], ["O", 0.9206, 0.8247, 0.2646], ["O", 0.6975, 0.5197, 0.3247]]}, "run_times": ["r²SCAN and HSE06 on the channel's crystal in our DFT code (8 atoms): 8 s on 16 vCPUs (Intel Xeon).", "melt, quench and vibrations of the glass with PET-MAD, 6 runs (116 atoms): 1,118 to 2,377 s each on 4 vCPUs (AMD EPYC, Intel Xeon).", "r²SCAN relaxation of the glass in our DFT code, 6 runs (116 atoms): 289 to 874 s each on 16 vCPUs (AMD EPYC, Intel Xeon).", "levels of the glass in our DFT code, once with HSE06 and twice with dielectric-dependent PBE0, 6 runs (116 atoms): 383 to 644 s each on 16 vCPUs (AMD EPYC, Intel Xeon).", "melt and quench of the insulator on the channel with PET-MAD, 10 runs (267 atoms): 562 to 1,664 s each on 16 vCPUs (AMD EPYC, Intel Xeon).", "r²SCAN relaxation of the stack in our DFT code, 10 runs (363 atoms): 187 to 596 s each on 16 vCPUs (AMD EPYC, Intel Xeon)."]}